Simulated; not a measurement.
{"formula": "B6C", "space_group": "R-3m", "property": "electric field gradients and quadrupole couplings", "method": {"name": "r²SCAN", "program": "dft", "known_error": "In our tests on 74 crystals, 83 quadrupole couplings of various elements lay typically 10% from the measured ones, and within 25% four times in five, though small ones can be far off."}, "notes": ["The gradients are for atoms at rest. Vzz is the tensor's principal value of largest size. A coupling is the size of eQVzz/h, for the isotope's tabulated quadrupole moment Q (Stone, IAEA, INDC(NDS)-0833, 2021). A site's number counts its element's sites in the structure's order."], "caution": "Some of these results are doubtful; see the notes after them.", "values": {"sites": {"B1": {"Vzz_1e21_V_per_m2": -1.54, "asymmetry": 0.05, "Vzz_axis": "towards a neighbouring B", "isotope": "11B", "quadrupole_coupling_size_MHz": 1.51, "highest_NQR_line_MHz": 0.755}, "B2": {"Vzz_1e21_V_per_m2": -0.86, "asymmetry": 0.01, "Vzz_axis": "towards a neighbouring C", "isotope": "11B", "quadrupole_coupling_size_MHz": 0.841, "highest_NQR_line_MHz": 0.421}, "C": {"Vzz_1e21_V_per_m2": 10.4, "asymmetry": 0.0}}}, "structure": {"cell": {"a": 5.541, "c": 12.218}, "sites": [["B", "18h", 0.1125, 0.8875, 0.3886], ["B", "18h", 0.1601, 0.8399, 0.1409], ["C", "6c", 0, 0, 0.1307]], "relaxed_in": "r²SCAN", "starting_structure": "a calculated one from the Open Quantum Materials Database"}, "ground_state": {"method": "r²SCAN", "program": "dft", "energy_above_hull_meV_per_atom": 54, "magnetic_order": "none"}, "notes_on_the_results": {"notes": ["By Löwdin's projections, B1's p orbital along the axis of Vzz holds 0.92 electrons, and the two across it 0.69 each on average; B2's p orbital along the axis of Vzz holds 0.83 electrons, and the two across it 0.76 each on average. These counts move charge from anions to cations, so they compare only between sites with like neighbours, and to about 0.03 electron. In our tests such counts followed large changes of a gradient, but not always those of about 10%.", "At C, a coarser mesh of k-points may change the gradient by up to a quarter, or by 0.04 × 10²¹ V/m² where it is small."]}, "run_times": {"this_property": ["r²SCAN single point with electric field gradients (14 atoms, 12×12×12 k-mesh): 4 s on 16 vCPUs (AMD EPYC).", "r²SCAN single point with electric field gradients (14 atoms, 1,024 k-points): 5 s on 4 vCPUs (AMD EPYC).", "r²SCAN single point (14 atoms, 1,024 k-points): 7 s on 4 vCPUs (AMD EPYC).", "Together these used 1.9 vCPU-minutes."]}}